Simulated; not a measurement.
{"formula": "Ti3Ta2MoB4", "space_group": "Amm2", "property": "orbital make-up of the electronic states", "method": {"name": "r²SCAN, with Löwdin's projections of the states", "program": "our DFT code", "known_error": "In our tests on 61 crystals, our DFT code and VASP agreed within 0.05 eV on a centre and 1 point on a share nine times in ten, but another choice of orbitals often changes a share by 10 to 60% of itself, and typically moves a centre by 0.1 eV, or by 0.3 for an early metal's d and 0.7 for a metal's p."}, "notes": ["Our DFT code projects the states on free atoms' orbitals, made orthogonal by Löwdin's method, and our own script averages over energy, so counts and shares are approximate.", "A shell's centre is the mean energy of the middle 80% of its filled states, over all its element's atoms, and its marks are the means around their 10% and 90% points. Its count includes its share of the bonds, so a formally empty shell has one too.", "Energies are from the Fermi level, and states are counted down to −17 eV. A shell may have gaps between its marks, so its centre is a mean and needn't be a level. Weight in a distant band can pull a mark far out, and the centre too.", "Densities of states are of both spins, and are converged to about 5%, except beside narrow peaks and in dips. Those at the Fermi level are averaged over about 0.1 eV, so beside a steep edge they take in its tail.", "The rest of the states lies in shells that aren't named, such as most elements' outer s, or in no orbital, as between the atoms. Most metals' empty p shells aren't projected on, so their neighbours' counts and shares take in part of that weight.", "These states are calculated without spin–orbit coupling, which would split Ta 5d."], "values": {"filled_shells": {"Ti 3d": {"electrons_per_atom": 2.9, "centre_eV": -1.61, "lower_mark_eV": -4.7, "upper_mark_eV": -0.2}, "Ta 5d": {"electrons_per_atom": 4.0, "centre_eV": -2.53, "lower_mark_eV": -6.4, "upper_mark_eV": -0.5}, "Mo 4d": {"electrons_per_atom": 5.2, "centre_eV": -2.61, "lower_mark_eV": -5.9, "upper_mark_eV": -0.7}, "B 2p": {"electrons_per_atom": 2.6, "centre_eV": -3.37, "lower_mark_eV": -6.8, "upper_mark_eV": -1.4}}, "states_at_the_fermi_level_per_eV_per_atom": 0.53, "mean_states_per_eV_per_atom_in_ranges_from_the_fermi_level": {"−1.5 to 0 eV": 0.64, "−0.3 to 0 eV": 0.67, "0 to 0.3 eV": 0.46, "0 to 1.5 eV": 0.32}, "shares_at_the_fermi_level_percent": {"Ti 3d": 54, "Ta 5d": 21, "Mo 4d": 8, "B 2p": 8, "the rest": 9}, "states_at_the_fermi_level_per_eV_per_atom_of_its_element": {"Ti 3d": 0.94, "Ta 5d": 0.57, "Mo 4d": 0.44, "B 2p": 0.11}}, "structure": {"cell": {"a": 3.206, "b": 8.542, "c": 8.613}, "sites": [["Ti", "2a", 0, 0, 0], ["Ti", "4e", 0.5, 0.2478, 0.4251], ["Ta", "4d", 0, 0.1791, 0.6756], ["Mo", "2a", 0, 0, 0.3557], ["B", "2b", 0.5, 0, 0.5675], ["B", "2b", 0.5, 0, 0.7836], ["B", "4e", 0.5, 0.1052, 0.1784]], "relaxed_in": "r²SCAN", "starting_structure": "a calculated one, made by putting other elements into a structure from the Materials Project or the Crystallography Open Database and relaxing it with the learned potential PET-OMat"}, "ground_state": {"method": "r²SCAN", "program": "our DFT code", "energy_above_hull_meV_per_atom": 53, "magnetic_order": "none"}, "notes_on_the_results": {"notes": ["Within 1.5 eV of the Fermi level the density of states, per eV and atom and averaged over about 0.1 eV, is highest (0.75) at −0.25 eV. Within 1.5 eV of the Fermi level it is lowest (0.20) at +1.15 eV."]}, "run_times": {"this_property": ["Our DFT code, r²SCAN single point with density of states (10 atoms, 396 k-points, 2,420-point k-mesh for the density of states): 34 s on 16 vCPUs (AMD EPYC)."]}}